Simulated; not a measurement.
{"formula": "YIn3S6", "space_group": "P2_1/m", "property": "point defect", "of": {"defect": "In on Y's site"}, "method": {"name": "HSE06 supercell at one k-point, with the atoms held where r²SCAN left them after a search in PBEsol, and corrected for its size", "program": "VASP 6.6.1, with our DFT code for the band gap and the permittivities, and pydefect 0.10.1 for the correction"}, "notes": ["Charges from +2 to −2 were calculated, in a supercell of 60 atoms whose images lie 10.8 Å apart. There, at one mean-value k-point, away from Γ, VASP relaxed 17 defect structures with PBEsol, and then, with r²SCAN, the best at each charge that the defect held. A relaxation stops, often at its first step in the second functional, once it is predicted to gain under 4 meV more in the first or 8 meV in the second, and that gain is counted. One that runs out of steps may have up to 50 meV left. The size correction (after Kumagai and Oba) uses a static permittivity of 17 to 22 by axis.", "VASP then ran HSE06 on six of the defect's structures and on the perfect cell, with the atoms held. Those are the states that were stable in r²SCAN or might become so, and the hybrid hasn't tested any other charge. The valence-band top is the perfect cell's highest level, moved by r²SCAN's step from its k-point to the true top, and the gap of 2.0 eV is HSE06's by our DFT code.", "An electron that might trap itself beside it wasn't sought. This In has no valence electron left to give once the defect's charge is 0, so at +2 the further holes are on the host's atoms. Only the nearest neighbours are listed, so longer bonds may be left out.", "The remaining notes are on the crystal's structure and ground state.", "The gap in r²SCAN is typically 20 to 30% too narrow, by our tests."], "caution": "Some of these results are doubtful; see the notes after them.", "values": {"host_band_gap_eV": 1.98, "stable_charges": [2, 0, -1, -2], "transition_levels": [{"charges": "+2/0", "above_valence_band_eV": 0.8, "below_conduction_band_eV": 1.18}, {"charges": "0/-1", "above_valence_band_eV": 1.42, "below_conduction_band_eV": 0.56}, {"charges": "-1/-2", "above_valence_band_eV": 1.6, "below_conduction_band_eV": 0.38}]}, "structure": {"cell": {"a": 10.85, "b": 3.852, "c": 11.221, "beta": 111.95}, "sites": [["Y", "2e", 0.2019, 0.25, 0.051], ["In", "2e", 0.334, 0.25, 0.4387], ["In", "2e", 0.5962, 0.25, 0.1692], ["In", "2e", 0.9824, 0.25, 0.7048], ["S", "2e", 0.1049, 0.25, 0.4515], ["S", "2e", 0.2396, 0.25, 0.7976], ["S", "2e", 0.5616, 0.25, 0.3961], ["S", "2e", 0.5895, 0.25, 0.9283], ["S", "2e", 0.7606, 0.25, 0.7449], ["S", "2e", 0.9631, 0.25, 0.101]], "relaxed_in": "r²SCAN", "starting_structure": "a calculated one from the Alexandria database"}, "ground_state": {"method": "r²SCAN", "program": "our DFT code", "energy_above_hull_meV_per_atom": 34, "magnetic_order": "none"}, "notes_on_the_results": {"notes": ["As the Fermi level rises through the gap, the defect's charge goes from +2 to 0, then −1, then −2. (+2/0) lies 0.80 eV above the valence-band top and 1.18 eV below the conduction-band bottom. It takes more than one electron at once (negative U), and there the charge +1 lies 0.54 eV higher. (0/−1) lies 1.42 eV above the valence-band top and 0.56 eV below the conduction-band bottom. (−1/−2) lies 1.60 eV above the valence-band top and 0.38 eV below the conduction-band bottom.", "Counting from the valence-band top, the study from r²SCAN's energies, in the same gap, has (+2/0) at 0.72 eV; (0/−1) at 1.47 eV; (−1/−2) at 1.65 eV.", "At a charge of 0, it has 8 S at 2.59 to 3.15 Å, where Y had 8 S at 2.75 to 3.02 Å. At a charge of −1, with one unpaired electron and 48% of the atoms' spin on one In, it has 8 S at 2.69 to 3.22 Å, where Y had 8 S at 2.75 to 3.02 Å. At a charge of −2, it has 8 S at 2.85 to 3.42 Å, where Y had 8 S at 2.75 to 3.02 Å. At a charge of +2, it has 6 S at 2.50 to 2.80 Å, where Y had 8 S at 2.75 to 3.02 Å (of which 2 S are now 3.37 to 3.72 Å away), and lies 0.7 Å off the site, and one S atom has moved 0.9 Å towards the defect's site, and two S have formed a bond of 2.10 Å.", "The charge −1 is stable by only 0.09 eV, which is within this method's error, so it may not be stable at all."], "on_the_method": {"known_error": "This sort of defect wasn't checked systematically, but donors' levels deeper than 0.1 eV were 0.3 eV from measured ones on average, and anion vacancies' 0.5 eV."}}, "run_times": {"this_property": ["Our DFT code, r²SCAN single point (20 atoms, 24 k-points): 14 s on 4 vCPUs (Intel Xeon 6975P-C).", "Our DFT code, HSE06 single point with band energies (20 atoms, 30 k-points, bands at 3 k-points): 3.9 min on 16 vCPUs (AMD EPYC).", "Our DFT code, r²SCAN single point with band energies (20 atoms, 48 k-points, bands at 4 k-points): 21 s on 4 vCPUs (Intel Xeon).", "Our DFT code, r²SCAN DFPT Γ-point phonons, permittivity and Born charges with their ground state (20 atoms, 40 k-points, further k-points of its own for the field's response): 5.2 min on 4 vCPUs (AMD EPYC).", "pydefect, finite-size charge corrections, 27 runs: 2 to 3 s each on 4 vCPUs (Intel Xeon), summing to 57 s.", "Its runs, timed or not, include those on the perfect crystal, and the semilocal search for the defect's structures."]}}